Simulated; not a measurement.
{"formula": "Cs2InVI6", "space_group": "C2/m", "property": "effective masses", "method": {"name": "r²SCAN+U+rVV10 without spin–orbit coupling or phonons, as the bare bands' conductivity masses, averaged over each edge's carriers at 300 K", "program": "The DFT code and BoltzTraP2 26.3.1"}, "notes": ["A carrier's mass is the harmonic mean over directions.", "The distance to the next band is the least at one k-point, among the states within 0.1 eV of the edge.", "Spin–orbit coupling on its heavy atoms can change the masses markedly.", "The moments are held in their order, which a real crystal may have lost at 300 K. Another order, even of nearly the same energy, can halve or double a heavy mass.", "These masses can depend strongly on the U, and with the same U two codes differed by a quarter in one of our tests. Real carriers in such a crystal may hop as small polarons, which are left out.", "The remaining notes are on the crystal's structure and ground state.", "In our tests on five chlorides and bromides, the gap in r²SCAN with a U was up to 1.5 eV too narrow.", "r²SCAN+U+rVV10 can choose the wrong magnetic order, or give one to a crystal that really has none.", "With a U, an order of the d orbitals can distort a crystal far more than it really does."], "caution": "Some of these results are doubtful; see the notes after them.", "structure": {"cell": {"a": 14.558, "b": 8.386, "c": 8.544, "beta": 125.51}, "sites": [["Cs", "4i", 0.2512, 0, 0.7501], ["In", "2a", 0, 0, 0], ["V", "2d", 0, 0.5, 0.5], ["I", "4i", 0.2671, 0, 0.2242], ["I", "8j", 0.0213, 0.2638, 0.2912]], "relaxed_in": "r²SCAN+U+rVV10 (U = 1 eV on V)", "starting_structure": "a calculated one from the Open Quantum Materials Database"}, "values": {"electron_mass_mₑ": 3.1, "electron_masses_by_direction_mₑ": {"at 3° from a": 1.4, "along b": 4.3, "at 3° from the normal to the ab plane": 32}, "electron_density_of_states_mass_mₑ": 2.9, "effective_density_of_conduction_states_at_300_K_per_cm3": 1.3e+20, "distance_to_the_next_conduction_band_of_its_spin_eV": 0.77, "hole_mass_mₑ": 0.49, "hole_masses_by_direction_mₑ": {"at 14° from a": 0.43, "along b": 0.52, "at 14° from the normal to the ab plane": 0.53}, "hole_density_of_states_mass_mₑ": 0.92, "effective_density_of_valence_states_at_300_K_per_cm3": 2.2e+19, "distance_to_the_next_valence_band_of_its_spin_eV": 0.42}, "ground_state": {"method": "r²SCAN+U+rVV10", "program": "dft", "energy_above_hull_meV_per_atom": 107, "magnetic_order": "antiferromagnetic"}, "notes_on_the_results": {"notes": ["The gap of these bands, 0.35 eV, is well under HSE06's, 1.07, but HSE06 can overstate the gaps of such compounds, so either may be the nearer.", "The real crystal may be a metal, without these band edges.", "The magnetic cell is twice as large as the crystal's primitive cell. That folds the bands, so the next band can be the same one, brought from another wavevector.", "The remaining notes are on the crystal's structure and ground state.", "The crystal's relaxation began in space group Fm-3m with 10 atoms in the primitive cell, and didn't keep that symmetry.", "The ground state's band edges weren't searched for again with spin–orbit coupling, so its gap with that may be too wide."], "on_the_method": {"known_error": "We have no test on magnets or on bands as narrow as its electrons', whose masses depend strongly on the functional and the U, and whose real carriers often hop as small polarons."}}, "run_times": {"this_property": ["r²SCAN+U+rVV10 single point with band energies, 6 runs (20 atoms, 64 k-points, spin-polarised): from 50 s (bands at 21 k-points) to 13 min (bands at 320 k-points) on 16 vCPUs (Intel Xeon), summing to 36 min.", "BoltzTraP2, band interpolation and Boltzmann transport (20 atoms, 6 bands, 679 irreducible k-points): 9 s on 4 vCPUs (AMD EPYC).", "Together these used 9.6 vCPU-hours."]}}